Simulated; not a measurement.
{"formula": "C12H13NO4", "space_group": "P-1", "property": "relaxed structure and formation energy", "method": {"name": "r²SCAN+rVV10", "program": "dft", "known_error": "On molecular and organic crystals with hydrogen in our tests, none with a Hubbard U, it put 14 formation energies 0.1 eV per atom below their measured enthalpies, and made volumes 5% too small, on average. Its competing phases and elements may have used any of our builds. Put on one zero, their energies agreed within 0.13 meV per atom in nine of ten, but about one magnetic run in fifty ended in another state."}, "notes": ["The hull is built from a list of measured and predicted phases of these elements, in the same method. Most of those were relaxed by a learned potential and then loosely by DFT, which in a few left the potential's cell as it was.", "The formation energy leaves out zero-point energy, which matters with so much hydrogen, and in our tests those of compounds rich in N–H bonds lay 0.06 to 0.19 eV per atom below their measured enthalpies.", "The cohesive energy is relative to free atoms, and not to free molecules.", "An organic compound can lie far above the hull and still keep, since its bonds change only over high barriers.", "The groups are judged by their atoms' distances, and leave out bonds to metals.", "A label such as C1 counts that element's sites, in the structure's order.", "The formation energy is relative to graphite, H₂ molecules, O₂ molecules and N₂ molecules.", "Our list of phases has no other structure of this formula, so none was compared.", "In a crystal of molecules, the gap in r²SCAN+rVV10 was typically 35 to 45% narrower than by G₀W₀ in our tests."], "caution": "Some of these results are doubtful; see the notes after them.", "values": {"formation_energy_eV_per_atom": -0.298, "energy_above_hull_meV_per_atom": 201, "cohesive_energy_eV_per_atom": 4.93, "band_gap_eV": 2.42, "gap_is_direct": false, "least_direct_gap_eV": 2.74, "density_g_per_cm3": 1.45, "volume_Å3_per_atom": 8.95, "magnetic_order": "none", "covalent_groups_of_non_metals_per_formula_unit": {"C12H13NO4": 1}, "dimensions_of_bonding": 0, "is_polar": false, "nearest_neighbours_Å": {"H–N": 1.02, "C–H": 1.08, "C–O": 1.22, "C–C": 1.34}, "neighbours": {"C1, C6, C8, C9, C10 and C11": "1 H at 1.08 to 1.09 Å and 2 C at 1.34 to 1.46 Å (C–C–C 119 to 128°)", "C2": "3 C (1 at 1.40, 1 at 1.41 and 1 at 1.44 Å)", "C3": "2 C at 1.39 and 1.41 Å and 1 N at 1.40 Å", "C4": "2 O at 1.22 and 1.34 Å and 1 N at 1.36 Å", "C5 and C7": "3 H at 1.09 Å and 1 O at 1.43 to 1.44 Å", "C12": "2 O at 1.22 and 1.35 Å and 1 C at 1.46 Å", "H1, H2, H3, H4, H6, H7, H8, H9, H10, H11, H12 and H13": "1 C at 1.08 to 1.09 Å", "H5": "1 N at 1.02 Å, facing 1 O at 1.88 Å (N–H···O 160°)", "O1 and O2": "2 C at 1.34 to 1.44 Å (115° apart)", "O3 and O4": "1 C at 1.22 Å", "N": "1 H at 1.02 Å and 2 C at 1.36 and 1.40 Å (C–N–C 126°)"}, "lowest_mixture_of_other_formulas": [{"formula": "C", "share_of_atoms": 0.383}, {"formula": "H2O", "space_group": "R-3", "share_of_atoms": 0.3, "formation_energy_eV_per_atom": -1.067, "structure_is_from": "the Materials Project"}, {"formula": "NH3·H2O", "space_group": "Pbca", "share_of_atoms": 0.233, "formation_energy_eV_per_atom": -0.675}, {"formula": "CH4", "space_group": "I-43m", "share_of_atoms": 0.083, "formation_energy_eV_per_atom": -0.258, "structure_is_from": "the Materials Project"}], "energy_above_that_mixture_meV_per_atom": 201}, "structure": {"cell": {"a": 4.931, "b": 9.747, "c": 11.642, "alpha": 83.17, "beta": 75.67, "gamma": 92}, "sites": [["C", "2i", 0.0158, 0.0725, 0.1783], ["C", "2i", 0.0446, 0.0578, 0.7517], ["C", "2i", 0.0751, 0.916, 0.3466], ["C", "2i", 0.1537, 0.7259, 0.4912], ["C", "2i", 0.1358, 0.5441, 0.6449], ["C", "2i", 0.1917, 0.1721, 0.2031], ["C", "2i", 0.1856, 0.6372, 1.0102], ["C", "2i", 0.2118, 0.166, 0.782], ["C", "2i", 0.2543, 1.0166, 0.3703], ["C", "2i", 0.3127, 0.1433, 0.2989], ["C", "2i", 0.3748, 0.1533, 0.8592], ["C", "2i", 0.4803, 0.7229, 0.1195], ["H", "2i", -0.0238, 0.4672, 0.6992], ["H", "2i", 0.0745, 0.6797, 0.9458], ["H", "2i", 0.0735, 0.9074, 0.8978], ["H", "2i", 0.0369, 0.5831, 0.0893], ["H", "2i", 0.2069, 0.2445, 0.5581], ["H", "2i", 0.2391, 0.2721, 0.1484], ["H", "2i", 0.2037, 0.2703, 0.7388], ["H", "2i", 0.208, 0.6113, 0.7013], ["H", "2i", 0.3144, 0.4954, 0.594], ["H", "2i", 0.3443, 0.9956, 0.4457], ["H", "2i", 0.3365, 0.5665, 0.9697], ["H", "2i", 0.4097, 0.0549, 0.9056], ["H", "2i", 0.4488, 0.2207, 0.3201], ["O", "2i", -0.0033, 0.6217, 0.5664], ["O", "2i", 0.3263, 0.754, 0.0401], ["O", "2i", 0.3992, 0.7555, 0.487], ["O", "2i", 0.4919, 0.6043, 0.1649], ["N", "2i", 0.0012, 0.2101, 0.5783]], "relaxed_in": "r²SCAN+rVV10", "before_relaxation": {"source": "a measured one from the Crystallography Open Database", "space_group": "P-1", "cell": {"a": 4.904, "b": 10.403, "c": 12.008, "alpha": 83.33, "beta": 80.76, "gamma": 89.24}, "sites": [["C", "2i", 0.0118, 0.0343, 0.1822], ["C", "2i", 0.0545, 0.081, 0.7471], ["C", "2i", 0.0572, 0.8985, 0.354], ["C", "2i", 0.1516, 0.7219, 0.4964], ["C", "2i", 0.1616, 0.5531, 0.6443], ["C", "2i", 0.189, 0.1247, 0.2085], ["C", "2i", 0.1986, 0.6432, 0.9923], ["C", "2i", 0.2291, 0.1797, 0.7771], ["C", "2i", 0.2359, 0.991, 0.3803], ["C", "2i", 0.3008, 0.1012, 0.308], ["C", "2i", 0.3759, 0.1694, 0.8618], ["C", "2i", 0.4714, 0.7193, 0.1164], ["H", "2i", 0.0372, 0.4954, 0.6963], ["H", "2i", 0.0606, 0.678, 0.9491], ["H", "2i", 0.0648, 0.9492, 0.884], ["H", "2i", 0.1114, 0.5904, 0.0591], ["H", "2i", 0.1831, 0.2424, 0.5627], ["H", "2i", 0.2327, 0.2005, 0.1599], ["H", "2i", 0.2391, 0.2589, 0.7319], ["H", "2i", 0.2523, 0.608, 0.6861], ["H", "2i", 0.2971, 0.5036, 0.6008], ["H", "2i", 0.3101, 0.9769, 0.4472], ["H", "2i", 0.3252, 0.5915, 0.9469], ["H", "2i", 0.3811, 0.0909, 0.9072], ["H", "2i", 0.4213, 0.1613, 0.3256], ["O", "2i", 0.0091, 0.6311, 0.5691], ["O", "2i", 0.347, 0.7478, 0.0252], ["O", "2i", 0.3954, 0.7407, 0.4907], ["O", "2i", 0.457, 0.6147, 0.1688], ["N", "2i", 0.0174, 0.2134, 0.5687]]}}, "measured": ["Measured at 296 K: a = 4.904 Å, b = 10.403 Å, c = 12.008 Å, α = 83.33°, β = 80.76° and γ = 89.24° (Lv et al., Org. Biomol. Chem., 2017; COD 7155789). The relaxed volume is 10.6% smaller. In the measured cell, the relaxed fractional coordinates put the farthest atom 0.74 Å from its measured place."], "notes_on_the_results": {"notes": ["DFT reaches this structure both by itself and after a learned potential has taken the relaxation's first steps. No distortion of lower symmetry was looked for, except any that an order of spins or orbitals brings, so the crystal may be unstable against one.", "The crystal's relaxation moved far from the starting structure.", "Its volume ends 11% smaller and its cell's b ends 6% shorter than in the measured structure from which it began. The calculation leaves out thermal and zero-point expansion.", "The strongest bonds, judged by their lengths, form separate C₁₂H₁₃O₄N groups, and the shortest contact between those is H–O at 1.88 Å. Between atoms other than H it is O–N at 2.86 Å.", "No moments survive from a start with parallel spins.", "The band gap is indirect, from the zone-boundary point k = (0.5, 0, 0.5) to the zone-boundary point k = (0, 0.5, 0). The least direct gap lies at the zone-boundary point k = (0, 0.5, 0). Here k is in the reciprocal axes of the conventional cell."]}, "run_times": {"relaxation_and_ground_state": ["The learned potential PET-MAD, first guess at the structure, which DFT may not use (60 atoms): 52 s on 4 vCPUs (AMD EPYC).", "r²SCAN+rVV10 single point, 2 runs (60 atoms, 20 k-points, spin-polarised): 11 to 13 s each on 16 vCPUs (AMD EPYC).", "r²SCAN+rVV10 relaxation, 5 runs (60 atoms): from 4 s (12 k-points, 2 steps) to 28 s (12 k-points, 16 steps) on 16 vCPUs (AMD EPYC), summing to 79 s.", "r²SCAN+rVV10 single point with band energies, 3 runs (60 atoms, 20 k-points): from 8 s (bands at 15 k-points) to 24 s (bands at 104 k-points) on 16 vCPUs (AMD EPYC), summing to 43 s.", "Together these used 42 vCPU-minutes."]}}